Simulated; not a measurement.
{"formula": "Tl2UNpS6", "space_group": "P2_1/c", "property": "electric field gradients and quadrupole couplings", "method": {"name": "r²SCAN+rVV10", "program": "dft", "known_error": "In our tests on 74 crystals, none a known magnet or with a U, 83 quadrupole couplings lay typically 10% from the measured ones, but small ones can be far off, and in four salts with nearly degenerate d orbitals Fe's Mössbauer splittings were mostly 1.6 to 3 times too large."}, "notes": ["The gradients are for atoms at rest. Vzz is the tensor's principal value of largest size. A coupling is the size of eQVzz/h, for the isotope's tabulated quadrupole moment Q (Stone, IAEA, INDC(NDS)-0833, 2021). A site's number counts its element's sites in the structure's order.", "Spin–orbit coupling is left out, which can move the gradients at and beside Tl, U and Np. In our tests it moved some heavy elements' by next to nothing, and Bi's in Bi₂Se₃ by over half.", "We haven't compared a gradient at Tl with measurement, so the known error doesn't cover it.", "The gradients are those of the magnetic state, whose order, uneven filling of the orbitals or slight distortion can give a site a gradient or an asymmetry that the structure's symmetry forbids. Where it makes a site's atoms differ, the largest is given. An NQR line leaves out the hyperfine field of that order, which would split it.", "The remaining notes are on the crystal's structure and ground state.", "A partly filled 5f shell has several states in r²SCAN, and a calculation can end in one that is up to 0.1 eV per atom above the lowest, with another gap and another ranking of the magnetic orders.", "The ground state's moments on neptunium are the spins alone, without the orbital moments that spin–orbit coupling brings. The real moments on neptunium, and their order, may be quite different, or they may vanish.", "r²SCAN puts the filled 5f levels of neptunium too high and the empty ones too low, so the real gap may be much wider than r²SCAN's.", "The ground state's two gaps alone don't show whether spin–orbit coupling has inverted the bands.", "With spin–orbit coupling a gap in r²SCAN+rVV10 is usually too narrow, unless the bands are inverted, so it needn't be nearer the real one than the gap without.", "r²SCAN+rVV10 can choose the wrong magnetic order, or give one to a crystal that really has none."], "caution": "Some of these results are doubtful; see the notes after them.", "values": {"sites": {"Tl": {"Vzz_1e21_V_per_m2": -4.63, "asymmetry": 0.82}, "U": {"Vzz_1e21_V_per_m2": null}, "Np": {"Vzz_1e21_V_per_m2": null}, "S1": {"Vzz_1e21_V_per_m2": -0.89, "asymmetry": 0.27, "Vzz_axis": "towards a neighbouring Np", "isotope": "33S", "quadrupole_coupling_size_MHz": 1.49, "highest_NQR_line_MHz": 0.755}, "S2": {"Vzz_1e21_V_per_m2": -0.88, "asymmetry": 0.27, "Vzz_axis": "towards a neighbouring Np", "isotope": "33S", "quadrupole_coupling_size_MHz": 1.48, "highest_NQR_line_MHz": 0.749}, "S3": {"Vzz_1e21_V_per_m2": -0.98, "asymmetry": 0.83, "Vzz_axis": "towards a neighbouring Np", "isotope": "33S", "quadrupole_coupling_size_MHz": 1.65, "highest_NQR_line_MHz": 0.916}}}, "structure": {"cell": {"a": 7.196, "b": 7.188, "c": 12.504, "beta": 125.19}, "sites": [["Tl", "4e", 0.2461, 0.0378, 0.7506], ["U", "2a", 0, 0, 0], ["Np", "2d", 0.5, 0, 0.5], ["S", "4e", 0.1664, 0.2128, 0.4656], ["S", "4e", 0.2514, 0.7018, 0.4653], ["S", "4e", 0.3135, 0.005, 0.2443]], "relaxed_in": "r²SCAN+rVV10", "starting_structure": "a calculated one from the Alexandria database"}, "ground_state": {"method": "r²SCAN+rVV10", "program": "dft", "energy_above_hull_meV_per_atom": 89, "magnetic_order": "ferromagnetic"}, "notes_on_the_results": {"notes": ["In 10²¹ V/m², Vzz comes out as +3.6 (asymmetry 0.12) at U and +3.03 (asymmetry 0.16) at Np. That isn't given as a value, since the f shell may be partly filled, and this calculation can't be relied on for which of its orbitals are filled.", "By Löwdin's projections, S1's p orbital along the axis of Vzz holds 1.43 electrons, and the two across it 1.50 each on average; S2's p orbital along the axis of Vzz holds 1.43 electrons, and the two across it 1.50 each on average; S3's p orbital along the axis of Vzz holds 1.43 electrons, and the two across it 1.50 each on average. These counts move charge from anions to cations, so they compare only between sites with like neighbours, and to about 0.03 electron. In our tests an imbalance of under 0.2 electron followed the gradient poorly.", "Where the asymmetry is near 1, Vzz's sign and axis say little."]}, "run_times": {"this_property": ["r²SCAN+rVV10 single point with electric field gradients (20 atoms, 72 k-points, spin-polarised): 2.8 min on 16 vCPUs (Intel Xeon).", "r²SCAN+rVV10 single point (20 atoms, 72 k-points, spin-polarised): 2.2 min on 16 vCPUs (Intel Xeon).", "Together these used 79 vCPU-minutes."]}}